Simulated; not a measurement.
{"formula": "CaHfS3", "space_group": "Pnma", "property": "point defect", "of": {"defect": "La on Ca's site"}, "method": {"name": "HSE06 supercell at one k-point, with the atoms held where r²SCAN left them after a search in PBEsol, and corrected for its size", "program": "VASP 6.6.1, with our DFT code for the band gap and the permittivities, and pydefect 0.10.1 for the correction", "known_error": "Twenty donors' levels were 0.13 eV from measured ones on average, but the eight deeper than 0.1 eV were 0.3 off and the worst 1.2."}, "notes": ["Charges from +1 to −1 were calculated, in a supercell of 60 atoms whose images lie 9.6 Å apart. There, at one mean-value k-point, away from Γ, VASP relaxed ten defect structures with PBEsol, and then, with r²SCAN, the best at each charge that the defect held. A relaxation stops, often at its first step in the second functional, once it is predicted to gain under 4 meV more in the first or 8 meV in the second, and that gain is counted. One that runs out of steps may have up to 50 meV left. The size correction (after Kumagai and Oba) uses a static permittivity of 32 to 34 by axis.", "Only the nearest neighbours are listed, so longer bonds may be left out.", "A shallow level's depth isn't the hybrid's own, since the model takes its mass and permittivity from the study in r²SCAN.", "The remaining notes are on the crystal's structure and ground state.", "The gap in r²SCAN is typically 20 to 30% too narrow, by our tests."], "caution": "Some of these results are doubtful; see the notes after them.", "values": {"host_band_gap_eV": 2.34, "stable_charges": [1, 0], "transition_levels": [{"charges": "+1/0", "above_valence_band_eV": 2.34, "below_conduction_band_eV": 0.0, "kind": "shallow donor"}]}, "structure": {"cell": {"a": 6.999, "b": 9.562, "c": 6.533}, "sites": [["Ca", "4c", 0.0908, 0.25, 0.4681], ["Hf", "4a", 0, 0, 0], ["S", "4c", 0.4672, 0.25, 0.622], ["S", "8d", 0.1911, 0.5616, 0.6841]], "relaxed_in": "r²SCAN", "starting_structure": "a calculated one from the Materials Project"}, "ground_state": {"method": "r²SCAN", "program": "our DFT code", "energy_above_hull_meV_per_atom": 30, "magnetic_order": "none"}, "notes_on_the_results": {"notes": ["VASP then ran HSE06 on two of the defect's structures and on the perfect cell, with the atoms held. Those are the states that were stable in r²SCAN or might become so, with any other spin that lay lowest in PBEsol but that neither of the two could hold, and the hybrid hasn't tested any other charge. The valence-band top is the perfect cell's highest level, moved by r²SCAN's step from its k-point to the true top, and the gap of 2.3 eV is HSE06's by our DFT code. These values leave out spin–orbit coupling, which narrows the ground state's gap by 0.06 eV.", "As the Fermi level rises through the gap, the defect's charge goes from +1 to 0. (+1/0) is shallow: no deeper state of its electron was found, and a hydrogen-like model with a calculated band mass of 0.49 free-electron masses binds it by under 0.01 eV. No negative state was found to be stable in the gap.", "Counting from the valence-band top, the study from r²SCAN's energies, in the same gap, has (+1/0) shallow, under 0.01 eV from the conduction-band bottom by a hydrogen-like model.", "At a charge of +1, it has 8 S at 2.85 to 3.26 Å, where Ca had 8 S at 2.81 to 3.37 Å.", "Where La has a partly filled d or f shell, its levels are less sure, since its structures and spins come from semilocal functionals, and a hybrid too can misplace such a shell. At a charge of −1 the extra electrons spread widely from each of the search's usual starting structures that settled in PBEsol, whose conduction band lies too low. So four distorted starting structures were relaxed again at a k-point where that band lies 0.23 eV higher. None gave a settled structure with those electrons localised in the gap. A DX centre isn't ruled out."]}, "run_times": {"this_property": ["Our DFT code, r²SCAN single point (20 atoms, 24 k-points): 15 s on 4 vCPUs (AMD EPYC).", "Our DFT code, HSE06 single point with band energies (20 atoms, 24 k-points, bands at 4 k-points): 3.3 min on 16 vCPUs (AMD EPYC).", "Our DFT code, r²SCAN single point with band energies (20 atoms, 54 k-points, bands at 4 k-points): 21 s on 4 vCPUs (AMD EPYC).", "Our DFT code, r²SCAN DFPT Γ-point phonons, permittivity and Born charges with their ground state (20 atoms, 36 k-points, further k-points of its own for the field's response): 2.5 min on 16 vCPUs (AMD EPYC).", "pydefect, finite-size charge corrections, 12 runs: 2 to 3 s each on 4 vCPUs (AMD EPYC), summing to 28 s.", "Its runs, timed or not, include those on the perfect crystal, and the semilocal search for the defect's structures."]}}